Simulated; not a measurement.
{"formula": "C6H14Cl2N2O2Zn", "space_group": "P-1", "property": "orbital make-up of the electronic states", "method": {"name": "r²SCAN+rVV10, with Löwdin's projections of the states", "program": "our DFT code", "known_error": "In our tests on 61 crystals, our DFT code and VASP agreed within 0.05 eV on a centre and 1 point on a share nine times in ten, but another choice of orbitals often changes a share by 10 to 60% of itself, and typically moves a centre by 0.1 eV, or by 0.3 for an early metal's d and 0.7 for a metal's p."}, "notes": ["Our DFT code projects the states on free atoms' orbitals, made orthogonal by Löwdin's method, and our own script averages over energy, so counts and shares are approximate.", "A shell's centre is the mean energy of the middle 80% of its filled states, over all its element's atoms, and its marks are the means around their 10% and 90% points. Its count includes its share of the bonds, so a formally empty shell has one too.", "What a shell has below the lowest energy that is counted, as in the 2s bands of N, O and F, is left out, so its count can be short.", "In our tests against measurement (in arXiv:1505.05245 and arXiv:2007.11150), r²SCAN put the d states of Zn and Cd 1.6 to 3.2 eV too high.", "Energies are from the valence-band top, and states are counted down to −12 eV, or −17 for Zn 3d. A shell may have gaps between its marks, so its centre is a mean and needn't be a level. Weight in a distant band can pull a mark far out, and the centre too.", "The shares of the highest filled and the lowest empty state are means over any states that are degenerate with them. Those within 0.3 eV can differ, since a flatter band nearby can outweigh that state.", "The rest of the states lies in shells that aren't named, such as most elements' outer s, or in no orbital, as between the atoms. Most metals' empty p shells aren't projected on, so their neighbours' counts and shares take in part of that weight.", "The remaining notes are on the crystal's structure and ground state.", "In a crystal of molecules, the gap in r²SCAN+rVV10 was typically 35 to 45% narrower than by G₀W₀ in our tests."], "structure": {"cell": {"a": 7.084, "b": 8.502, "c": 10.498, "alpha": 87.29, "beta": 71.55, "gamma": 67.73}, "sites": [["N", "2i", 0.0088, 0.0694, 0.2286], ["N", "2i", 0.1916, 0.5235, 0.7248], ["H", "2i", 0.0359, 0.2297, 0.7895], ["H", "2i", 0.0029, 0.676, 0.9565], ["H", "2i", 0.2185, 0.4183, 0.5611], ["H", "2i", 0.1973, 0.5267, 1.0221], ["H", "2i", 0.2787, 0.0045, 0.0928], ["H", "2i", 0.1919, 0.0877, 0.8792], ["H", "2i", 0.3209, 0.1342, 0.7149], ["H", "2i", 0.2416, 0.7056, 0.9489], ["H", "2i", 0.3016, 0.7564, 0.5684], ["H", "2i", 0.3586, 0.94, 0.5194], ["H", "2i", 0.423, 0.6097, 0.1349], ["H", "2i", 0.3769, 0.5636, 0.3071], ["H", "2i", 0.4833, 0.8072, 0.6274], ["H", "2i", 0.45, 0.7358, 0.2533], ["Zn", "2i", 0.0684, 0.2682, 0.2822], ["C", "2i", 0.1576, 0.968, 0.7206], ["C", "2i", 0.1791, 0.114, 0.7787], ["C", "2i", 0.1745, 0.611, 0.9415], ["C", "2i", 0.2932, 0.508, 0.81], ["C", "2i", 0.3336, 0.8597, 0.6025], ["C", "2i", 0.4764, 0.6065, 0.2216], ["O", "2i", 0.1626, 0.9619, 0.1164], ["O", "2i", 0.3201, 0.4251, 0.6038], ["Cl", "2i", 0.0585, 0.2719, 0.4952], ["Cl", "2i", 0.3846, 0.2185, 0.1207]], "relaxed_in": "r²SCAN+rVV10", "starting_structure": "a measured one from the Crystallography Open Database"}, "values": {"filled_shells": {"N 2p": {"electrons_per_atom": 3.4, "centre_eV": -4.54, "lower_mark_eV": -8.2, "upper_mark_eV": -0.4}, "H 1s": {"electrons_per_atom": 0.6, "centre_eV": -4.27, "lower_mark_eV": -7.4, "upper_mark_eV": -2.6}, "Zn 3d": {"electrons_per_atom": 10.0, "centre_eV": -4.86, "lower_mark_eV": -5.6, "upper_mark_eV": -3.3}, "C 2p": {"electrons_per_atom": 2.9, "centre_eV": -4.2, "lower_mark_eV": -6.5, "upper_mark_eV": -2.0}, "O 2p": {"electrons_per_atom": 4.4, "centre_eV": -3.99, "lower_mark_eV": -8.2, "upper_mark_eV": -0.2}, "Cl 3p": {"electrons_per_atom": 5.7, "centre_eV": -1.22, "lower_mark_eV": -3.2, "upper_mark_eV": -0.5}}, "shares_within_0.3_eV_of_the_valence_band_top_percent": {"O 2p": 41, "C 2p": 21, "N 2p": 20, "Cl 3p": 9, "H 1s": 6, "Zn 3d": 1, "the rest": 1}, "shares_within_0.3_eV_of_the_conduction_band_bottom_percent": {"C 2p": 46, "N 2p": 28, "H 1s": 13, "O 2p": 4, "the rest": 7}, "shares_of_the_highest_filled_state_percent": {"O 2p": 39, "C 2p": 21, "N 2p": 20, "Cl 3p": 12, "H 1s": 5, "Zn 3d": 1, "the rest": 1}, "shares_of_the_lowest_empty_state_percent": {"C 2p": 44, "N 2p": 28, "H 1s": 15, "O 2p": 4, "the rest": 8}}, "ground_state": {"method": "r²SCAN+rVV10", "program": "our DFT code", "energy_above_hull_meV_per_atom": 249, "magnetic_order": "none"}, "notes_on_the_results": {"notes": ["The remaining notes are on the crystal's structure and ground state.", "Its volume ends 8% smaller than in the measured structure from which it began. The calculation leaves out thermal and zero-point expansion."]}, "run_times": {"this_property": ["Our DFT code, r²SCAN+rVV10 single point with density of states (54 atoms, 48 k-points, 378-point k-mesh for the density of states): 2.0 min on 16 vCPUs (AMD EPYC)."]}}